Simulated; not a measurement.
{"formula": "AgAuIn2O4", "space_group": "P-6m2", "property": "point defect", "of": {"defect": "Mg on In's site"}, "method": {"name": "HSE06 supercell at one k-point, with the atoms held where r²SCAN left them after a search in PBEsol, and corrected for its size", "program": "VASP 6.6.1, with our DFT code for the band gap and the permittivities, and pydefect 0.10.1 for the correction", "known_error": "Only two deep acceptors' levels were checked, which were 0.06 and 0.13 eV deeper than measured; those tests had no host whose gap r²SCAN closes."}, "notes": ["Charges from +1 to −1 were calculated, in a supercell of 72 atoms whose images lie 9.9 Å apart. There, at one mean-value k-point, away from Γ, VASP relaxed eight defect structures with PBEsol, and then, with r²SCAN, the best at each charge that the defect held. A relaxation stops, often at its first step in the second functional, once it is predicted to gain under 4 meV more in the first or 8 meV in the second, and that gain is counted. One that runs out of steps may have up to 50 meV left. The size correction (after Kumagai and Oba) uses a static permittivity of 7.4 to 8.8 by axis, from our DFT code's perturbation theory with r²SCAN. That functional gives this crystal next to no gap, so the permittivity is a rough one, from a coarse k-mesh that avoids the points of high symmetry, and with the response to a field in HSE06.", "Only the nearest neighbours are listed, so longer bonds may be left out.", "The remaining notes are on the crystal's structure and ground state.", "r²SCAN puts Cu's and Ag's filled d levels too high, so such a compound's gap is typically 0.8 to 1.5 eV too narrow, and can close."], "caution": "Some of these results are doubtful; see the notes after them.", "values": {"host_band_gap_eV": 0.73, "stable_charges": [0, -1], "further_charges_may_be_stable": true, "transition_levels": [{"charges": "0/-1", "above_valence_band_eV": null, "below_conduction_band_eV": null}]}, "structure": {"cell": {"a": 3.301, "c": 12.506}, "sites": [["Ag", "1a", 0, 0, 0], ["Au", "1d", "1/3", "2/3", 0.5], ["In", "2i", "2/3", "1/3", 0.2519], ["O", "2g", 0, 0, 0.1667], ["O", "2h", "1/3", "2/3", 0.336]], "relaxed_in": "r²SCAN", "starting_structure": "a calculated one from the Open Quantum Materials Database"}, "ground_state": {"method": "r²SCAN", "program": "our DFT code", "energy_above_hull_meV_per_atom": 19, "magnetic_order": "none"}, "notes_on_the_results": {"notes": ["VASP then ran HSE06 on two of the defect's structures and on the perfect cell, with the atoms held. Those are the states that were stable in r²SCAN or might become so, and the hybrid hasn't tested any other charge. The valence-band top is the perfect cell's highest level, moved by r²SCAN's step from its k-point to the true top, and the gap of 0.7 eV is HSE06's by our DFT code. Spin–orbit coupling is left out, and may narrow that gap by up to a few tenths of an eV.", "As the Fermi level rises through the gap, the defect's charge goes from 0 to −1. (0/−1) isn't settled: at a charge of 0, not every starting structure settled in the search for a distortion that traps its hole. It isn't known whether the defect can turn positive.", "Counting from the valence-band top, the study from r²SCAN's energies, in the same gap, has (0/−1) not settled.", "At a charge of −1, it has 6 O at 2.11 to 2.14 Å, where In had 6 O at 2.18 Å.", "In HSE06 some of the charge is in a band at a charge of 0, so that state is left out.", "These further numbers aren't settled. A state at a charge of 0 isn't counted, since some of the charge is in a band. If it is counted, then by HSE06's own states, at 0 and −1, (0/−1) lies 0.28 eV above the valence-band top. The energy of so spread a hole depends on the cell. At its one k-point, the perfect crystal's highest filled level lies 0.06 eV below the valence-band top, and the hole gains up to 0.12 eV by exchange with itself.", "In r²SCAN the crystal's bands meet or nearly do, so its step to the valence-band top is rough.", "The remaining notes are on the crystal's structure and ground state.", "Spin–orbit coupling takes the ground state's density of states at the Fermi level from 0.02 to 0.11 per eV per atom."]}, "run_times": {"this_property": ["Our DFT code, r²SCAN single point (8 atoms, 98 k-points): 6 s on 4 vCPUs (AMD EPYC).", "Our DFT code, HSE06 single point with band energies (8 atoms, 192 k-points, bands at 4 k-points): 58 s on 16 vCPUs (AMD EPYC).", "Our DFT code, HSE06 single point (8 atoms, 192 k-points): 23 s on 16 vCPUs (AMD EPYC).", "Our DFT code, r²SCAN single point with band energies (8 atoms, 243 k-points, bands at 4 k-points): 11 s on 4 vCPUs (AMD EPYC).", "Our DFT code, r²SCAN DFPT permittivity and Born charges with their ground state (8 atoms, 98 k-points): 4.7 min on 4 vCPUs (AMD EPYC).", "Our DFT code, HSE06 DFPT permittivity and Born charges with their ground state (8 atoms, 98 k-points): 16 min on 16 vCPUs (AMD EPYC).", "Our DFT code, r²SCAN DFPT Γ-point phonons with their ground state (8 atoms, 98 k-points): 22 min on 4 vCPUs (AMD EPYC).", "pydefect, finite-size charge corrections, 8 runs: 2 to 4 s each on 4 vCPUs (AMD EPYC), summing to 24 s.", "Its runs, timed or not, include those on the perfect crystal, and the semilocal search for the defect's structures."]}}